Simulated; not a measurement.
{"formula": "CrAsO4", "space_group": "Imma", "property": "surface energy and band edges", "of": {"face": "(1 0 0)", "terminations": ["3 O, with 2 O at 0.86 Å beneath it as cut", "CrAsO2, with 3 O at 1.42 Å beneath it as cut"]}, "method": {"name": "r²SCAN+U (U = 1 eV on Cr) on a slab", "program": "dft"}, "notes": ["The cut breaks 4.6 Cr–O (1.99 Å) and 2.3 As–O (1.71 Å) bonds per nm², for the two new faces together.", "The slab's two sides differ, so its energy and stress are their means, and any pair of numbers is in the order of the terminations.", "With a U, the d or f electrons at a face may have several states, and no other was sought.", "The slab is bare and stoichiometric. A learned potential (PET-OMat) chose its cut.", "The remaining notes are on the crystal's structure and ground state.", "A real form can lie above another if it is made at high pressure or temperature. DFT can also misrank two forms, as r²SCAN puts rutile above anatase, and hcp Co above bcc.", "In our tests on oxides, the gap in r²SCAN with a U missed measured ones by 0.5 eV on average, and was about as often too wide as too narrow.", "r²SCAN+U can choose the wrong magnetic order, or give one to a crystal that really has none."], "caution": "Some of these results are doubtful; see the notes after them.", "structure": {"cell": {"a": 10.622, "b": 13.338, "c": 6.499}, "sites": [["Cr", "4a", 0, 0, 0], ["Cr", "8g", 0.25, 0.1357, 0.25], ["As", "4e", 0, 0.25, 0.061], ["As", "8g", 0.25, 0.5742, 0.25], ["O", "8h", 0, 0.144, 0.9248], ["O", "8i", 0.1287, 0.25, 0.2199], ["O", "16j", 0.1357, 0.0184, 0.2078], ["O", "16j", 0.2146, 0.1414, 0.5452]], "relaxed_in": "r²SCAN+U (U = 1 eV on Cr)", "starting_structure": "a calculated one from the Materials Project", "slab": {"atoms": 108, "thickness_A": 15.9, "surface_cell": {"a": 6.5, "b": 13.34, "gamma": 90.0}}}, "values": {"mean_surface_energy_J_per_m2": null, "ionisation_energy_eV": null, "electron_affinity_eV": null}, "ground_state": {"method": "r²SCAN+U", "program": "dft", "energy_above_hull_meV_per_atom": 17, "magnetic_order": "ferrimagnetic", "kind_of_order_is_decided_in_this_method": false}, "notes_on_the_results": {"notes": ["As cut, the slab has an electric field inside, from a polar cut or from charge that passes between its sides, and it wasn't relaxed. Another termination of this face needn't have one. Such a field tilts a slab's levels, and makes its energy depend on its thickness. So its figures are unreliable, and none is given as a value.", "The remaining notes are on the crystal's structure and ground state.", "The crystal lies 17 meV per atom above another structure of this formula, one from our own calculations in space group Pbcn.", "The magnetic order is undecided, since the lowest states are too close to rank with confidence.", "The gap depends on the order: in r²SCAN+U and on the same k-points, another state, with opposed spins and no net moment, has a gap that is 0.16 eV narrower."], "on_the_method": {"known_error": "None applies, since it gives no value."}}, "run_times": {"this_property": ["The learned potential PET-OMat, first guess at the structure, which DFT may not use (36 atoms): 9 s on 4 vCPUs (Intel Xeon).", "The learned potential PET-OMat, screening and relaxations of candidate slabs, 5 runs: from 2.4 min (at most 96 atoms, 1 face) to 9.5 min (at most 200 atoms, 8 faces) on 16 vCPUs, summing to 26 min.", "r²SCAN+U single point, 31 runs (spin-polarised): from 21 s (36 atoms, 32 k-points) to 21 min (108 atoms, 45 k-points, cell with vacuum) on 16 vCPUs (AMD EPYC), summing to 3.1 h.", "r²SCAN+U relaxation in a fixed cell, 8 runs (spin-polarised, cell with vacuum): from 1.7 min (72 atoms, 6 k-points, 6 steps) to 12 min (108 atoms, 24 k-points, 7 steps) on 16 vCPUs (AMD EPYC), summing to 35 min.", "r²SCAN+U single point with band energies, 3 runs (spin-polarised): from 18 s (36 atoms, 24 k-points, bands at 1 k-point) to 12 min (108 atoms, 54 k-points, bands at 14 k-points, cell with vacuum) on 16 vCPUs (AMD EPYC), summing to 17 min.", "HSE06 single point with band energies (36 atoms, 24 k-points, bands at 3 k-points, spin-polarised): 96 s on 32 vCPUs (AMD EPYC).", "HSE06 single point (72 atoms, 2 k-points, spin-polarised, cell with vacuum): 2.5 min on 16 vCPUs (AMD EPYC).", "HSE06 single point, 2 runs (72 atoms, spin-polarised, cell with vacuum): 11 min (8 k-points) and 29 min (9 k-points) on 32 vCPUs (AMD EPYC).", "Together these used 94 vCPU-hours.", "These runs were for 8 cuts of its faces together."]}}